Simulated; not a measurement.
{"formula": "Li4FeGeO6", "space_group": "C2", "property": "band gap", "method": {"name": "HSE06, without phonons or spin–orbit coupling", "program": "dft", "known_error": "In our tests on 44 magnetic insulators of 3d metals, HSE06 missed the measured gap, mostly an edge of absorption, by 0.7 eV on average, and was usually too wide."}, "notes": ["Whether the gap is direct is judged in the zone of the magnetic cell, which is twice as large as the crystal's primitive cell and folds its bands.", "HSE06 can hold up moments and open a false gap in a compound that is really a metal, as many with one d electron or a mixed valence are.", "The remaining notes are on the crystal's structure and ground state.", "r²SCAN+U can choose the wrong magnetic order, or give one to a crystal that really has none."], "caution": "The crystal's structure or ground state is in some doubt; see the notes after the results.", "structure": {"cell": {"a": 4.916, "b": 8.719, "c": 5.003, "beta": 108.19}, "sites": [["Li", "2a", 0, 0, 0], ["Li", "2a", 0, 0.3161, 0], ["Li", "2a", 0, 0.6528, 0], ["Li", "2b", 0, 0.1578, 0.5], ["Fe", "2b", 0, 0.8272, 0.5], ["Ge", "2b", 0, 0.4972, 0.5], ["O", "4c", 0.2221, 0.6523, 0.7295], ["O", "4c", 0.2341, 0.4804, 0.2698], ["O", "4c", 0.2435, 0.8391, 0.2824]], "relaxed_in": "r²SCAN+U (U = 2.5 eV on Fe)", "starting_structure": "a calculated one from the Open Quantum Materials Database"}, "values": {"band_gap_eV": 1.62, "gap_type": "indirect", "least_direct_gap_eV": 1.82, "sizes_of_the_largest_moments_within_atomic_spheres_μB": {"Fe": 3.34}}, "ground_state": {"method": "r²SCAN+U", "program": "dft", "energy_above_hull_meV_per_atom": 12, "band_gap_eV": 0.51, "magnetic_order": "antiferromagnetic", "kind_of_order_is_decided_in_this_method": false}, "notes_on_the_results": {"notes": ["The remaining notes are on the crystal's structure and ground state.", "The magnetic order is undecided, since the lowest states are too close to rank with confidence.", "The gap depends on the order: in r²SCAN+U and on the same k-points, another state, with a net moment of 4.0 μB per formula unit, has a gap that is 0.17 eV narrower."]}, "run_times": {"this_property": ["HSE06 single point with band energies (24 atoms, 45 k-points, bands at 8 k-points, spin-polarised): 93 s on 16 vCPUs (Intel Xeon)."]}}